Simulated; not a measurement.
{"formula": "RbNa2SbF6", "space_group": "R3", "property": "refractive index and optical absorption", "method": {"name": "r²SCAN by independent particles, moved to HSE06's gap, without excitons, local fields, phonons or spin–orbit coupling", "program": "dft", "known_error": "In our tests on 54 crystals with direct gaps over 1.2 eV, it missed the refractive index measured below the gap by 3% on average, while Abbe numbers were about a quarter too high, and absorption near the edge was often only half the measured."}, "notes": ["If p, d or f levels of Sb form a band edge, spin–orbit coupling mixes them, which can shrink the spread between polarisations.", "The onsets rest on HSE06's gap, which is too narrow in such halides, and leave out excitons, which lower a real edge and so take back part of that error. In our tests on five, that gap lay from 1.5 eV under the measured edge of absorption to 0.3 above it.", "Coordinates of k are in the reciprocal axes of the conventional cell.", "The remaining notes are on the crystal's structure and ground state.", "The gap of a halide in r²SCAN is typically 25 to 35% too narrow, by our tests."], "values": {"refractive_index_at_long_wavelengths": 1.53, "electronic_permittivity": 2.33, "refractive_index_at_589_nm": 1.54, "refractive_index_at_589_nm_by_polarisation": {"across c": 1.56, "along c": 1.51}, "birefringence_at_long_wavelengths": 0.042, "birefringence_at_589_nm": 0.047, "abbe_number": 39, "onset_of_direct_absorption_at_1_per_μm_eV": 6.03, "onset_above_band_gap_eV": 0.07, "onset_of_direct_absorption_at_10_per_μm_eV": 6.18, "direct_absorption_at_589_nm_per_μm": 0, "efficiency_of_an_ideal_solar_cell_0.5_μm_thick_by_direct_absorption_percent": 0.0}, "structure": {"cell": {"a": 6.178, "c": 14.504}, "sites": [["Rb", "3a", 0, 0, 0], ["Na", "3a", 0, 0, 0.2337], ["Na", "3a", 0, 0, 0.7501], ["Sb", "3a", 0, 0, 0.5256], ["F", "9b", 0.0067, 0.3705, 0.4902], ["F", "9b", 0.1222, 0.7186, 0.2897]], "relaxed_in": "r²SCAN", "starting_structure": "a calculated one from the Alexandria database"}, "ground_state": {"method": "r²SCAN", "program": "dft", "energy_above_hull_meV_per_atom": 41, "magnetic_order": "none"}, "notes_on_the_results": {"notes": ["Every transition is moved up by 0.87 eV, which makes the least direct gap 6.03 eV, as in HSE06. The band gap in HSE06 is 5.96 eV, and without phonons nothing is absorbed between the two.", "The transition across r²SCAN's least direct gap, at the zone-boundary point k = (0, 0, 1.5), is allowed: its Kane energy 2|p|²/m is 1.62 eV, as a mean over polarisations (0.00 across c and 4.9 along c).", "Some polarisation reaches 1 per μm at 6.03 eV, and at 6.15 eV all of them do, a spread of 0.12 eV. By axis, it is first reached at 6.15 eV across c and 6.03 eV along c.", "Up to 13 eV, the mean ε₂, smoothed by 0.1 eV, has 6 peaks, of which the lowest in energy and the most prominent are 3.8 at 6.4 eV, 2.5 at 7.1 eV, 2.0 at 9.8 eV and 1.5 at 12.0 eV."]}, "run_times": {"this_property": ["HSE06 single point with band energies (10 atoms, 3×3×3 k-mesh, bands at 4 k-points): 12 s on 16 vCPUs (Intel Xeon).", "r²SCAN single point with independent-particle optics (10 atoms, 5×5×5 k-mesh, 76 bands, k·p interpolation between the k-points): 47 s on 4 vCPUs (Intel Xeon).", "r²SCAN single point with independent-particle optics (10 atoms, 5×5×5 k-mesh, 1 k-point for the optics, 21 empty bands): 18 s on 4 vCPUs (Intel Xeon).", "Together these used 7.5 vCPU-minutes."]}}